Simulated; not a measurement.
{"series": "Permittivity and gap: anatase TiO₂ with n times 1 Ga for Ti and 1 Cl for O, in the lowest arrangement found, stress-free", "what_changes": "the share", "about": "These values are gathered from the members' own records, and the series may have further members that aren't given here. A pair of members is compared in the methods that have both. The methods disagree on it if two put it in opposite orders, each by more than any stated margin, and it's otherwise too close to tell if one is within that margin. Signs are counted likewise. A percentage is null where the mean size is within the margin. Agreement between methods doesn't show that they're right.", "quantities": [{"quantity": "1000 over the mean static permittivity", "methods_and_checks": [{"for": ["n = 0"], "about": "DFT in VASP at 0 K, in small ordered cells, from structures that the learned potential PET-MAD proposed. Each functional has its own relaxations. A ferroelectric cell's permittivity is that of one frozen domain. So a dopant or strain that makes it more polar can lower it here, and yet raise it at room temperature, by bringing the Curie point nearer. No such permittivity has a check against measurements. Of the checks against measurements that bear on such cells, r²SCAN+rVV10 passed 1 and missed 2, as the members' records say."}, {"for": ["n = 1 in 16 formula units, Ti₁₅GaO₃₁Cl", "n = 1 in 8 formula units, Ti₇GaO₁₅Cl", "n = 2 in 8 formula units, Ti₆Ga₂O₁₄Cl₂"], "about": "DFT in VASP at 0 K, in small ordered cells, from structures that the learned potential PET-MAD proposed. Each functional has its own relaxations. A ferroelectric cell's permittivity is that of one frozen domain. So a dopant or strain that makes it more polar can lower it here, and yet raise it at room temperature, by bringing the Curie point nearer. No such permittivity has a check against measurements. Of the checks against measurements that bear on such cells, r²SCAN+rVV10 passed 1 and missed 3, as the members' records say. It missed the check of changes with doping and alloying. A doped cell is one arrangement in one shape of cell, either of which can decide the sign of a change."}], "members": [{"member": "n = 0", "r²SCAN+rVV10": 21.0, "PBEsol": 19.3, "LDA": 22.4}, {"member": "n = 1 in 16 formula units, Ti₁₅GaO₃₁Cl", "note": "By formal charges, its ions' shifts give a polarisation in µC/cm² of 3.8 in r²SCAN+rVV10, 4.1 in PBEsol and 3.8 in the LDA. Its own record lists a doubt.", "r²SCAN+rVV10": 22.5, "PBEsol": 21.0, "LDA": 24.0}, {"member": "n = 1 in 8 formula units, Ti₇GaO₁₅Cl", "note": "By formal charges, its ions' shifts give a polarisation in µC/cm² of 16.8 in r²SCAN+rVV10, 17.5 in PBEsol and 7.2 in the LDA. The anatase cell ends in another form in the LDA than in r²SCAN+rVV10 and PBEsol, so their values are for different structures, in which some distances differ by about 2.0 Å or more, even at one volume. Its own record lists a doubt.", "r²SCAN+rVV10": 45.5, "PBEsol": 44.5, "LDA": 23.7}, {"member": "n = 2 in 8 formula units, Ti₆Ga₂O₁₄Cl₂", "note": "As the cell repeats, its added Ga atoms form endless sheets of sites under 4 Å apart. By formal charges, its ions' shifts give a polarisation in µC/cm² of 7.3 in r²SCAN+rVV10, 7.1 in PBEsol and 5.8 in the LDA. Its own record lists a doubt.", "r²SCAN+rVV10": 40.6, "PBEsol": 38.6, "LDA": 41.8}], "agreement": {"margin": 0.5, "all methods": {"on_each_member's_sign": {"agree": 4, "disagree": 0}, "on_each_pair's_order": {"agree": 4, "disagree": 1, "too_close_to_tell": 1}}, "PBEsol against r²SCAN+rVV10": {"on_each_member's_sign": {"agree": 4, "disagree": 0}, "on_each_pair's_order": {"agree": 6, "disagree": 0}, "mean_difference": -1.55, "mean_absolute_difference_as_percent_of_the_mean_size": 4.8, "mean_absolute_difference_in_changes_between_members_as_percent_of_their_mean_size": 3.5}, "LDA against r²SCAN+rVV10": {"on_each_member's_sign": {"agree": 4, "disagree": 0}, "on_each_pair's_order": {"agree": 4, "disagree": 1, "too_close_to_tell": 1}, "mean_difference": -4.43, "mean_absolute_difference_as_percent_of_the_mean_size": 20.0, "mean_absolute_difference_in_changes_between_members_as_percent_of_their_mean_size": 76.5}}}, {"quantity": "the permittivity between fields of ±1 MV/cm along the most polarisable axis", "methods_and_checks": [{"for": ["n = 0"], "about": "DFT in VASP at 0 K, in small ordered cells, from structures that the learned potential PET-MAD proposed. Each functional has its own relaxations. Of the checks against measurements that bear on such cells, r²SCAN+rVV10 passed none and missed 1, as the members' records say."}, {"for": ["n = 1 in 16 formula units, Ti₁₅GaO₃₁Cl", "n = 1 in 8 formula units, Ti₇GaO₁₅Cl", "n = 2 in 8 formula units, Ti₆Ga₂O₁₄Cl₂"], "about": "DFT in VASP at 0 K, in small ordered cells, from structures that the learned potential PET-MAD proposed. Each functional has its own relaxations. Of the checks against measurements that bear on such cells, r²SCAN+rVV10 passed none and missed 1, as the members' records say. A doped cell is one arrangement in one shape of cell, either of which can decide the sign of a change."}], "members": [{"member": "n = 0", "r²SCAN+rVV10": 57.3, "PBEsol": 62.6, "LDA": 53.1}, {"member": "n = 1 in 16 formula units, Ti₁₅GaO₃₁Cl", "note": "Its own record lists a doubt.", "r²SCAN+rVV10": 57.8, "PBEsol": 62.0, "LDA": 54.8}, {"member": "n = 1 in 8 formula units, Ti₇GaO₁₅Cl", "note": "The anatase cell ends in another form in the LDA than in r²SCAN+rVV10 and PBEsol, so their values are for different structures, in which some distances differ by about 2.0 Å or more, even at one volume. Its own record lists a doubt.", "r²SCAN+rVV10": 28.0, "PBEsol": 28.4, "LDA": 60.1}, {"member": "n = 2 in 8 formula units, Ti₆Ga₂O₁₄Cl₂", "note": "As the cell repeats, its added Ga atoms form endless sheets of sites under 4 Å apart. Its own record lists a doubt.", "r²SCAN+rVV10": 30.0, "PBEsol": 31.6, "LDA": 29.0}], "agreement": {"margin": 1.6, "all methods": {"on_each_member's_sign": {"agree": 4, "disagree": 0}, "on_each_pair's_order": {"agree": 2, "disagree": 3, "too_close_to_tell": 1}}, "PBEsol against r²SCAN+rVV10": {"on_each_member's_sign": {"agree": 4, "disagree": 0}, "on_each_pair's_order": {"agree": 5, "disagree": 0, "too_close_to_tell": 1}, "mean_difference": 2.88, "mean_absolute_difference_as_percent_of_the_mean_size": 6.6, "mean_absolute_difference_in_changes_between_members_as_percent_of_their_mean_size": 14.8}, "LDA against r²SCAN+rVV10": {"on_each_member's_sign": {"agree": 4, "disagree": 0}, "on_each_pair's_order": {"agree": 2, "disagree": 3, "too_close_to_tell": 1}, "mean_difference": 5.98, "mean_absolute_difference_as_percent_of_the_mean_size": 23.3, "mean_absolute_difference_in_changes_between_members_as_percent_of_their_mean_size": 95.0}}}, {"quantity": "the gap, in eV", "methods_and_checks": [{"for": ["n = 0"], "about": "DFT in VASP at 0 K, in small ordered cells, from structures that the learned potential PET-MAD proposed. Each functional has its own relaxations, but for the hybrids and any G₀W₀, which are on the r²SCAN+rVV10 structures. Of the checks against measurements that bear on such cells, HSE06 passed 1 and missed none, as the members' records say."}, {"for": ["n = 1 in 16 formula units, Ti₁₅GaO₃₁Cl", "n = 1 in 8 formula units, Ti₇GaO₁₅Cl", "n = 2 in 8 formula units, Ti₆Ga₂O₁₄Cl₂"], "about": "DFT in VASP at 0 K, in small ordered cells, from structures that the learned potential PET-MAD proposed. Each functional has its own relaxations, but for the hybrids and any G₀W₀, which are on the r²SCAN+rVV10 structures. Of the checks against measurements that bear on such cells, HSE06 passed 1 and missed none, as the members' records say. A doped cell is one arrangement in one shape of cell, either of which can decide the sign of a change."}], "members": [{"member": "n = 0", "r²SCAN+rVV10": 2.55, "PBEsol": 2.14, "LDA": 2.11, "HSE06": 3.69, "dielectric-dependent hybrid": 3.5, "G₀W₀": 3.91}, {"member": "n = 1 in 16 formula units, Ti₁₅GaO₃₁Cl", "note": "Its own record lists a doubt.", "r²SCAN+rVV10": 2.57, "PBEsol": 2.18, "LDA": 2.14, "HSE06": 3.71, "dielectric-dependent hybrid": 3.58}, {"member": "n = 1 in 8 formula units, Ti₇GaO₁₅Cl", "note": "The anatase cell ends in another form in the LDA than in r²SCAN+rVV10 and PBEsol, so their values are for different structures, in which some distances differ by about 2.0 Å or more, even at one volume. Its own record lists a doubt.", "r²SCAN+rVV10": 2.9, "PBEsol": 2.53, "LDA": 2.02, "HSE06": 4.04, "dielectric-dependent hybrid": 4.12}, {"member": "n = 2 in 8 formula units, Ti₆Ga₂O₁₄Cl₂", "note": "As the cell repeats, its added Ga atoms form endless sheets of sites under 4 Å apart. Its own record lists a doubt.", "r²SCAN+rVV10": 2.57, "PBEsol": 2.18, "LDA": 2.12, "HSE06": 3.72, "dielectric-dependent hybrid": 3.83}], "agreement": {"margin": 0.02, "all methods": {"on_each_member's_sign": {"agree": 4, "disagree": 0}, "on_each_pair's_order": {"agree": 0, "disagree": 3, "too_close_to_tell": 3}}, "PBEsol against r²SCAN+rVV10": {"on_each_member's_sign": {"agree": 4, "disagree": 0}, "on_each_pair's_order": {"agree": 3, "disagree": 0, "too_close_to_tell": 3}, "mean_difference": -0.39, "mean_absolute_difference_as_percent_of_the_mean_size": 14.7, "mean_absolute_difference_in_changes_between_members_as_percent_of_their_mean_size": 11.4}, "LDA against r²SCAN+rVV10": {"on_each_member's_sign": {"agree": 4, "disagree": 0}, "on_each_pair's_order": {"agree": 0, "disagree": 3, "too_close_to_tell": 3}, "mean_difference": -0.55, "mean_absolute_difference_as_percent_of_the_mean_size": 20.8, "mean_absolute_difference_in_changes_between_members_as_percent_of_their_mean_size": 129.5}, "HSE06 against r²SCAN+rVV10": {"on_each_member's_sign": {"agree": 4, "disagree": 0}, "on_each_pair's_order": {"agree": 3, "disagree": 0, "too_close_to_tell": 3}, "mean_difference": 1.14, "mean_absolute_difference_as_percent_of_the_mean_size": 43.2, "mean_absolute_difference_in_changes_between_members_as_percent_of_their_mean_size": 2.9}, "dielectric-dependent hybrid against r²SCAN+rVV10": {"on_each_member's_sign": {"agree": 4, "disagree": 0}, "on_each_pair's_order": {"agree": 3, "disagree": 0, "too_close_to_tell": 3}, "mean_difference": 1.11, "mean_absolute_difference_as_percent_of_the_mean_size": 41.9, "mean_absolute_difference_in_changes_between_members_as_percent_of_their_mean_size": 108.6}}}]}